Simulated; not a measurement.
{"formula": "RhF6", "space_group": "Pnma", "property": "relaxed structure and formation energy", "method": {"name": "r²SCAN+rVV10", "program": "dft", "known_error": "On crystals of molecules or chains in our tests, it missed measured formation enthalpies by 0.07 eV per atom and volumes by 3% on average; but in 131 F-rich crystals, r²SCAN+rVV10, mostly without a U, made every volume smaller than the measured one, by 6% on average. Its competing phases and elements may have used any of our builds. Put on one zero, their energies agreed within 0.13 meV per atom in nine of ten, but about one magnetic run in fifty ended in another state."}, "notes": ["The hull is built from a list of measured and predicted phases of these elements, in the same method. Most of those were relaxed by a learned potential and then loosely by DFT, which in a few left the potential's cell as it was.", "In our tests the cohesive energies of 22 transition metals missed by 0.4 eV per atom on average, and a compound carries its elements' errors in proportion.", "The cohesive energy is relative to free atoms, and not to free molecules.", "A label such as F1 counts that element's sites, in the structure's order.", "The formation energy is relative to fcc Rh and F₂ molecules.", "Its gap is called direct or indirect in the zone of the magnetic cell, which is twice as large as the crystal's primitive cell and folds its bands.", "Without a U, the gap in r²SCAN+rVV10 of a compound with moments on an open d shell can be several times too narrow.", "The calculation leaves out spin–orbit coupling, which is strong on Rh, and can change or remove the moments, and with them the order and any gap.", "r²SCAN+rVV10 can choose the wrong magnetic order, or give one to a crystal that really has none."], "values": {"formation_energy_eV_per_atom": -1.446, "energy_above_hull_meV_per_atom": 0, "cohesive_energy_eV_per_atom": 3.04, "band_gap_eV": 1.33, "gap_is_direct": true, "least_direct_gap_eV": 1.33, "density_g_per_cm3": 4.0, "volume_Å3_per_atom": 12.85, "magnetic_order": "antiferromagnetic", "kind_of_order_is_decided_in_this_method": true, "net_moment_μB_per_formula_unit": 0.0, "dimensions_of_bonding": 0, "is_polar": false, "nearest_neighbours_Å": {"Rh–F": 1.83}, "neighbours": {"Rh": "6 F at 1.83 Å [RhF₆ octahedron]", "F1": "1 Rh at 1.83 Å", "F2": "1 Rh at 1.83 Å", "F3": "1 Rh at 1.83 Å", "F4": "1 Rh at 1.83 Å"}, "lowest_mixture_of_other_formulas": [{"formula": "RhF5", "space_group": "P2_1/c", "share_of_atoms": 0.857, "formation_energy_eV_per_atom": -1.552, "structure_is_from": "the Materials Project"}, {"formula": "F2", "space_group": "Cmce", "share_of_atoms": 0.143, "formation_energy_eV_per_atom": -0.092, "structure_is_from": "the Materials Project"}], "energy_above_that_mixture_meV_per_atom": -102}, "measured": ["Measured on RhF6 (phase not stated): density 3.1 g/cm³.", "Measured on RhF6 (cubic, Im-3m): density 3.1 g/cm³ (298 K)."], "structure": {"cell": {"a": 9.039, "b": 8.3, "c": 4.796}, "sites": [["Rh", "4c", 0.1267, 0.25, 0.0887], ["F", "4c", 0.0073, 0.25, 0.7807], ["F", "4c", 0.2452, 0.25, 0.3984], ["F", "8d", 0.011, 0.0942, 0.2479], ["F", "8d", 0.2427, 0.0944, 0.9306]], "relaxed_in": "r²SCAN+rVV10", "before_relaxation": {"source": "a calculated one from the Materials Cloud three-dimensional crystals database, as copied in the data set Massive Atomic Diversity", "space_group": "Pnma", "cell": {"a": 9.881, "b": 9.007, "c": 5.215}, "sites": [["Rh", "4c", 0.1294, 0.25, 0.0861], ["F", "4c", 0.0185, 0.25, 0.8033], ["F", "4c", 0.2402, 0.25, 0.3695], ["F", "8d", 0.0238, 0.1058, 0.2348], ["F", "8d", 0.2351, 0.1058, 0.9379]]}}, "notes_on_the_results": {"notes": ["DFT reaches this structure both by itself and after a learned potential has taken the relaxation's first steps. No distortion of lower symmetry was looked for, except any that an order of spins or orbitals brings, so the crystal may be unstable against one.", "The strongest bonds, judged by their lengths, form separate RhF₆ groups, and the shortest contact between those is F–F at 2.82 Å.", "An estimate puts this formula's other structure higher. It rests on a stored DFT result in the DFT code's r²SCAN, shifted by a fit to the scale of the DFT code's r²SCAN+rVV10. Only the shift depends on a structure that a learned potential relaxed."]}, "run_times": {"relaxation_and_ground_state": ["The learned potential PET-MAD, first guess at the structure, which DFT may not use (28 atoms): 13 s on 4 vCPUs (AMD EPYC).", "r²SCAN+rVV10 single point, 2 runs (28 atoms): 18 s (45 k-points, light settings) and 42 s (24 k-points, spin-polarised) on 4 vCPUs (Intel Xeon).", "r²SCAN+rVV10 single point, 20 runs (spin-polarised): from 9 s (28 atoms, 32 k-points, light settings) to 38 s (56 atoms, 36 k-points, light settings) on 16 vCPUs (Intel Xeon), summing to 5.5 min.", "r²SCAN+rVV10 relaxation, 6 runs (spin-polarised): from 9 s (28 atoms, 16 k-points, 2 steps) to 61 s (56 atoms, 64 k-points, 4 steps) on 16 vCPUs (Intel Xeon), summing to 3.1 min.", "r²SCAN+rVV10 single point with band energies, 3 runs (56 atoms, 64 k-points, spin-polarised): from 59 s (bands at 10 k-points) to 1.9 min (bands at 68 k-points) on 16 vCPUs (Intel Xeon), summing to 4.2 min.", "Together these used 3.5 vCPU-hours."]}}